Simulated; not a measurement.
{"formula": "HfNb8B12", "space_group": "Immm", "property": "plasma frequency and Fermi velocity", "method": {"name": "r²SCAN", "program": "The DFT code and BoltzTraP2 26.3.1", "known_error": "In our tests on 28 metals, its plasma frequencies missed the measured ones by 13% in the median and were mostly too high, most of all in the magnets Fe and FeSn, at 1.7 and 2.6 times the measured."}, "notes": ["BoltzTraP2 interpolated the bands from 10083 irreducible k-points. The sums over the Fermi surface are at 300 K, without spin–orbit coupling. The plasma frequency is Drude's, unscreened. All electrons are taken to have one mean free path λ, which isn't calculated. Correlations that make electrons heavier are left out."], "values": {"plasma_frequency_eV": 4.61, "rms_fermi_velocity_1e5_m_per_s": 5.84, "resistivity_times_mean_free_path_1e-16_ohm_m2": 14.3, "lowest_plasma_frequency_eV": 3.93, "highest_plasma_frequency_eV": 5.14, "resistivity_times_mean_free_path_along_best_axis_1e-16_ohm_m2": 11.2, "resistivity_times_mean_free_path_along_worst_axis_1e-16_ohm_m2": 20.4}, "structure": {"cell": {"a": 3.151, "b": 3.324, "c": 42.331}, "sites": [["Hf", "2a", 0, 0, 0], ["Nb", "4i", 0, 0, 0.3331], ["Nb", "4j", 0.5, 0, 0.0623], ["Nb", "4j", 0.5, 0, 0.2717], ["Nb", "4j", 0.5, 0, 0.3945], ["B", "4i", 0, 0, 0.1456], ["B", "4i", 0, 0, 0.1883], ["B", "4i", 0, 0, 0.4783], ["B", "4j", 0.5, 0, 0.123], ["B", "4j", 0.5, 0, 0.2109], ["B", "4j", 0.5, 0, 0.4553]], "relaxed_in": "r²SCAN", "starting_structure": "a calculated one from the Materials Project"}, "ground_state": {"method": "r²SCAN", "program": "dft", "energy_above_hull_meV_per_atom": 5, "magnetic_order": "none"}, "notes_on_the_results": {"notes": ["The plasma frequency is 5.14 eV along a, 4.67 along b and 3.93 along c, with a root mean square of 4.61. On their own k-mesh, these sums have 0.25 states per eV and atom at the Fermi level.", "The resistivity times λ is 11.2 × 10⁻¹⁶ Ω m² along a, 14.2 along b and 20.4 along c, with a harmonic mean of 14.3."]}, "run_times": {"this_property": ["r²SCAN single point with band energies, 22 runs (21 atoms, 225 k-points): from 15 s (bands at 86 k-points) to 56 s (bands at 1,091 k-points) on 16 vCPUs (AMD EPYC), summing to 15 min.", "BoltzTraP2, band interpolation and Boltzmann transport, 4 runs (21 atoms): from 6 s (9 bands, 86 irreducible k-points) to 13 s (10 bands, 1,278 irreducible k-points) on 4 vCPUs, summing to 34 s.", "BoltzTraP2, band interpolation and Boltzmann transport, 2 runs (21 atoms, 10 bands): 36 s (3,272 irreducible k-points) and 5.0 min (10,083 irreducible k-points) on 32 vCPUs.", "Together these used 7.0 vCPU-hours."]}}